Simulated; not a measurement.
{"formula": "VMoPt4", "space_group": "P4/mmm", "property": "magnetic ground state among collinear orders", "method": {"name": "r²SCAN", "program": "dft", "known_error": "On metals of V to Ni other than oxides and halides in our tests, it told rightly whether a magnet has a net moment or is an antiferromagnet in 82 of 96, made strong magnets' net moments 14% too large on average, and gave moments to 13 of 22 that have no magnetic order. Its competing phases and elements may have used any of our builds. Put on one zero, their energies agreed within 0.13 meV per atom in nine of ten, but about one magnetic run in fifty ended in another state."}, "notes": ["The moments are spins alone, and a site's is that within a sphere whose radius is about 0.4 of its atom's shortest bond.", "The values with spin–orbit coupling rest on a further run, with no atom moved and the spins started along c. All the others leave it out.", "Plain r²SCAN's moments in the antiferromagnetic metals that we tested were about right where the measured ones are large, but 1 to 2 μB too high where those are about 2 μB or less. Plain r²SCAN also gives moments, small or large, to many metals that have no magnetic order."], "caution": "Some of these results are doubtful; see the notes after them.", "values": {"magnetic_order": "antiferromagnetic", "kind_of_order_is_decided_in_this_method": true, "net_moment_μB_per_formula_unit": 0.0, "site_moments_μB": {"V": [1.34, -1.34]}, "with_spin_orbit": {"sizes_of_spin_moments_μB": {"V": 1.29}}, "without_it_on_the_same_k_points": {"sizes_of_spin_moments_μB": {"V": 1.35}}, "list_of_orders": [{"order": "the ground state's order (spins opposed in all of the V–V pairs at 2.74 Å and half at 11.82 Å)", "energy_meV_per_magnetic_atom": -56}, {"order": "spins opposed in all of the V–V pairs at 2.74 Å and all at 11.82 Å", "energy_meV_per_magnetic_atom": -54}, {"order": "spins opposed in all of the V–V pairs at 2.74 Å and none at 11.82 Å", "energy_meV_per_magnetic_atom": -53}, {"order": "spins opposed in half of the V–V pairs at 2.74 Å and none at 11.82 Å", "energy_meV_per_magnetic_atom": -47}, {"order": "no moments", "energy_meV_per_magnetic_atom": 0}]}, "structure": {"cell": {"a": 2.744, "c": 11.889}, "sites": [["V", "1a", 0, 0, 0], ["Mo", "1d", 0.5, 0.5, 0.5], ["Pt", "2g", 0, 0, 0.3374], ["Pt", "2h", 0.5, 0.5, 0.1556]], "relaxed_in": "r²SCAN", "starting_structure": "a calculated one from the Alexandria database"}, "ground_state": {"method": "r²SCAN", "program": "dft", "energy_above_hull_meV_per_atom": 26}, "notes_on_the_results": {"notes": ["By their coarse meshes of k-points, the list's energies can be several meV off.", "Spins are opposed in all of the V–V pairs at 2.74 Å and in none at 3.88 Å. Only some starts reach its moments, and DFT often gives such a metal moments that the real one lacks, so this one's may not be real.", "This is the lowest state found from ten collinear starts. The list's distances and energies, per V, are from rougher runs with fewer k-points, on the structure relaxed from parallel spins. With the two compared states relaxed and with the full k-points, this state lies 59 meV per V below the state without moments. The list leaves out further states, from −44 up."]}}